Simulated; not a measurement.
{"formula": "BaSO4", "space_group": "Pnma", "property": "relaxed structure and ground state", "method": {"name": "r²SCAN+D3", "program": "dft", "in_general": "The crystal is relaxed with density functional theory in a plane-wave PAW code, using r²SCAN+D3, with spin. That is r²SCAN, a meta-GGA functional, with the D3(BJ) correction for dispersion forces. DFT starts from a learned potential's guess (PET-MAD or PET-OMat) where that lies near the starting structure, and from the starting structure too where the guess goes far. A few collinear magnetic orders are tried wherever a moment survives, and the relaxation keeps the starting symmetry unless such an order lowers it. All this is at 0 K, for perfectly ordered crystals, without zero-point energy, spin–orbit coupling or a Hubbard U. D3 adds an attraction between pairs of atoms, whose strength goes by their elements and their numbers of neighbours. It is used with Becke–Johnson damping and without its three-body term. D4 has one, but its pair terms differ too, since they depend on charges and have other fitted numbers. In the binding between layers, chains or molecules, that difference outweighed the triples in about half of 38 crystals that we compared. For some elements the pairs' strength can change abruptly with the number of neighbours, which put steps of up to 75 meV per atom in the energies of their measured crystals as we scaled the cells. Such steps turned up with Cr, Mn, Fe, Co, Ni, Ge, Mo, Tc, Ru, Pd, In, Sn, W, Re, Tl and Pb, though seldom with some of them."}, "values": {"volume_Å3_per_atom": 14.3, "density_g_per_cm3": 4.52, "formation_energy_eV_per_atom": -2.498, "band_gap_eV": 7.11, "least_direct_gap_eV": 7.16, "magnetic_order": "none"}, "structure": {"cell": {"a": 8.869, "b": 5.42, "c": 7.141}, "sites": [["Ba", "4c", 0.1841, 0.25, 0.1582], ["S", "4c", 0.0642, 0.25, 0.6908], ["O", "4c", 0.187, 0.25, 0.5507], ["O", "4c", 0.4141, 0.25, 0.8956], ["O", "8d", 0.081, 0.028, 0.8123]], "relaxed_in": "r²SCAN+D3", "starting_structure": "a measured one from the Crystallography Open Database", "before_relaxation": {"space_group": "Pnma", "cell": {"a": 8.881, "b": 5.454, "c": 7.157}, "sites": [["Ba", "4c", 0.1845, 0.25, 0.1584], ["S", "4c", 0.0625, 0.25, 0.691], ["O", "4c", 0.1824, 0.25, 0.5501], ["O", "4c", 0.412, 0.25, 0.8927], ["O", "8d", 0.0806, 0.0301, 0.8111]]}}, "measured": ["Measured at 293 K: a = 8.881 Å, b = 5.454 Å and c = 7.157 Å (Paulsen et al., Zeitschrift für Kristallographie - New Crystal Structures, 2023; COD 8107510). The relaxed volume is 1.0% smaller. In the measured cell, the relaxed fractional coordinates put every atom within 0.05 Å of its measured place."], "notes_on_the_results": {"notes": ["Relaxed BaSO₄: space group Pnma, 24 atoms in the primitive cell, 14.30 Å³ per atom, 4.52 g/cm³", "Neighbours: Ba has 12 O at 2.77 to 3.31 Å. S has 4 O (1 at 1.47, 1 at 1.48 and 2 at 1.49 Å). O1 has 1 S at 1.48 Å and 3 Ba (1 at 2.80 and 2 at 3.04 Å). O2 has 1 S at 1.47 Å and 3 Ba (1 at 2.77 and 2 at 3.31 Å). O3 has 1 S at 1.49 Å and 3 Ba (2 at 2.80 and 1 at 2.90 Å). The shortest Ba–S distance is 3.50 Å.", "Formation energy: −2.498 eV per atom, from bcc Ba (space group Im-3m), orthorhombic S₈ (space group Fddd) and O₂ molecules.", "Magnetism: no moments survive from a start with parallel spins.", "Band gap (r²SCAN+D3): 7.11 eV, indirect, from a point near k = (0, 0, 0.33) to Γ. At their nearest, the two edges' k-points lie 0.29 Å⁻¹ apart. The least direct gap is 7.16 eV, at Γ. Here k is in the reciprocal axes of the conventional cell."]}, "run_times": {"this_calculation": ["The learned potential PET-MAD, first guess at the structure, which DFT may not use (24 atoms): 11 s on 4 vCPUs (Intel Xeon).", "r²SCAN+D3 single point (24 atoms, 36 k-points, spin-polarised): 46 s on 4 vCPUs (AMD EPYC).", "r²SCAN+D3 single point (24 atoms, 120 k-points): 5 s on 16 vCPUs (AMD EPYC).", "r²SCAN+D3 relaxation (24 atoms, 36 k-points, 7 steps): 28 s on 16 vCPUs (AMD EPYC).", "r²SCAN+D3 single point with band energies (24 atoms, 36 k-points, bands at 56 k-points): 9 s on 16 vCPUs (AMD EPYC).", "r²SCAN+D3 single point with band energies, 2 runs (24 atoms, 36 k-points): 11 s (bands at 12 k-points) and 11 s (bands at 13 k-points) on 4 vCPUs (AMD EPYC).", "s-dftd3, D3 dispersion energies at several volumes (24 atoms): 1 s on 4 vCPUs (Intel Xeon).", "Together these used 17 vCPU-minutes."]}}